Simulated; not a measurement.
{"formula": "GeTe2", "space_group": "Fdd2", "property": "band gap under pressure", "method": {"name": "r²SCAN+rVV10, from cells of slightly less and more volume with the shape and atoms relaxed, at 0 K", "program": "dft", "known_error": "In our tests of r²SCAN on nine mostly stiff crystals without moments, the gap's dE/d ln V was on average 1.0 eV from the measured one and its dE/dP 7 meV per GPa, though a soft crystal's error per GPa can be many times that."}, "notes": ["The slopes leave out spin–orbit coupling, which can change them.", "The remaining notes are on the crystal's structure and ground state.", "Without spin–orbit coupling, a narrow gap in r²SCAN+rVV10 of a compound of Sb, Te, Hg or Tl can be too wide as well as too narrow.", "With spin–orbit coupling a gap in r²SCAN+rVV10 is usually too narrow, so it needn't be nearer the real one than the gap without."], "caution": "Some of these results are doubtful; see the notes after them.", "structure": {"cell": {"a": 13.406, "b": 25.673, "c": 7.635}, "sites": [["Ge", "8a", 0, 0, 0], ["Ge", "16b", 0.129, 0.1108, 0.2641], ["Te", "16b", 0.0499, 0.426, 0.2836], ["Te", "16b", 0.0563, 0.3713, 0.8322], ["Te", "16b", 0.0809, 0.2678, 0.4065]], "relaxed_in": "r²SCAN+rVV10", "starting_structure": "a guess, made by putting other elements into another crystal's structure, and relaxing or resizing it with learned potentials"}, "values": {"gap_slope_with_pressure_meV_per_GPa": -47.7, "gap_slope_with_log_volume_eV": 0.84, "least_direct_gap_slope_with_log_volume_eV": 1.5, "hydrostatic_bulk_modulus_GPa": 17.7}, "ground_state": {"method": "r²SCAN+rVV10", "program": "dft", "energy_above_hull_meV_per_atom": 40, "band_gap_eV": 0.8, "band_gap_with_spin_orbit_eV": 0.67, "magnetic_order": "none"}, "notes_on_the_results": {"notes": ["With 2% less and more volume (steps of 0.02 in ln V), and the shape and atoms relaxed, the pressure changes by +0.38 and −0.33 GPa, which is a bulk modulus of 17.7 GPa. Each 1% of volume changes a by 0.30%, b by 0.26% and c by 0.44%.", "The r²SCAN+rVV10 gap changes by −16 meV when squeezed and by +18 meV when stretched, so dE/d ln V is 0.84 eV and dE/dP is −47.7 meV per GPa.", "The least direct gap changes by −27 meV when squeezed and by +33 meV when stretched, so its dE/d ln V is 1.50 eV and its dE/dP is −84.7 meV per GPa.", "A slope of under 1 eV in the volume is within the method's error, so even its sign is unsure.", "The remaining notes are on the crystal's structure and ground state.", "Another structure of this formula, one built by analogy with a form of GeSe₂, in space group I-42d, lies 15 meV per atom below the crystal.", "The ground state's band edges weren't searched for again with spin–orbit coupling, so its gap with that may be too wide."]}, "run_times": {"this_property": ["r²SCAN+rVV10 relaxation in a fixed cell, 8 runs (18 atoms, 75 k-points): from 20 s (3 steps) to 1.9 min (5 steps) on 16 vCPUs, summing to 5.8 min.", "r²SCAN+rVV10 single point with band energies, 3 runs (18 atoms, 48 k-points, bands at 25 k-points): 11 to 27 s each on 16 vCPUs, summing to 64 s.", "Together these used 1.8 vCPU-hours."]}}